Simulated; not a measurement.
{"material": "amorphous SiO₂/largely crystalline HfO₂ with an oxide layer of 75% Ca and 25% Ti", "family": "dipole layers between amorphous silica and largely crystalline hafnia", "design": {"dopant": "Ti", "codopant": "Ca", "share": 75}, "added_cations_1e14_per_cm2": {"Ca": 5.44, "Ti": 1.81}, "method": "Learned potentials made this structure. NEP89 quenched the two films, and PET-MAD relaxed them, and then, with every mass set to 25 u, melted the middle of the stack at 5000 K, held it at 3200 K for 4.5 ps, cooled it to 1400 K in 9 ps and then to 100 K, and relaxed it. r²SCAN at 500 eV (PAW, Γ point, dipole correction) then relaxed it for up to 12 steps, towards 0.12 eV/Å. Atoms tagged 0 stayed where the potentials put them, and those tagged 2 moved as one body. The undoped stacks' and crystalline oxides' values were calculated beforehand in the DFT code, with the same PAW files. A threshold shift is the vacuum step of a blank, which is the same stack with a layer of HfO₂, less this stack's.", "check_against_measurements": "This method missed its check: for six elements, differences between mean shifts were 0.32 V off, where 0.25 was allowed and predicting no change gives 0.44. That supports a large change's direction, and not its size. The other quantities are unchecked. No measured shift was compared for Ca. Measured with Ti alone, in other stacks: about +0.25 V for 1 nm of its oxide (Maeng et al., Applied Physics Letters 96, 082905, 2010).", "limits": "There is no silicon channel, gate metal or fixed charge, and the layer was put at the interface by hand. The potentials have no explicit long-range electrostatics. PET-MAD's energies favour large dipoles more than r²SCAN's do, so it probably exaggerates differences between layers. The slab's free faces can set its gap. The melt's height is fixed by an assumed volume for each oxide, which the added thickness mostly repeats.", "note": "This is one small glass. Its step scatters from glass to glass by 0.6 to 1.2 V, depending on the layer, so only the mean of many is a prediction. A state's shares are as the DFT code divides it among the atoms, and another division would give other shares.", "zero_of_the_shifts": "The blank only adds HfO₂ to HfO₂, which should shift nothing, yet its vacuum step lies 0.26 ± 0.05 V from that of the stack with no layer, for an unknown cause. So the zero of these shifts is unsure by about that much, and those from the blank were mostly more negative than the measured ones.", "threshold_shift_of_all_cells_V": {"mean": -0.563, "standard_error": 0.072, "cells": 128, "mean_from_the_stack_with_no_layer": -0.298}, "r2SCAN": {"vacuum_step_hafnia_less_silica_eV": 0.131, "slab_gap_eV": 2.788, "highest_filled_state_shares": {"O": 0.95, "Si": 0.0, "Hf": 0.05, "Ca": 0.0, "Ti": 0.0}, "lowest_empty_state_shares": {"O": 0.2, "Si": 0.01, "Hf": 0.0, "Ca": 0.01, "Ti": 0.78}, "threshold_shift_V": -1.47, "largest_force_left_eV_per_angstrom": 0.092, "dopants": {"Ca": {"effective_coordination_number": 4.38, "oxygen_bond_angstrom": 2.32, "share_of_its_oxygens_on_Si": 0.45, "share_of_its_oxygens_on_Hf": 0.66}, "Ti": {"effective_coordination_number": 4.22, "oxygen_bond_angstrom": 1.882, "share_of_its_oxygens_on_Si": 0.4, "share_of_its_oxygens_on_Hf": 0.5}}, "Si_O_Si_bridges": 41, "oxygens_on_one_Si": 14, "O_O_bonds": 0}, "structure_from_the_learned_potentials": {"cell_angstrom": [10.5, 10.5, 29.0], "elements": "O Si O O O O Si O O O Si O O O Si O O Si O Si O Si O O O Si O Si Si O Si Si O O O O Si O O O O O Si O O O O O Si Si Si Si O O O O O O O O Si O O Si Si Si O O Si O Si O Hf O O O Hf Hf Hf O O O Hf Hf O O O Hf Hf O O Hf O O O O Hf O O Hf Hf Hf O O O O O O Hf O Hf O O O O O Hf O Hf Hf O Hf O Hf O O O O O O Hf O Hf O O O O O Hf Hf O O O O Ca Ti Ca O O O O Ca O O Ca Ti O O Ca O O Ca", "tags": "101011110110010110111010100010111101110000100001001010100100000101101100222222211122122112121111122112221122211121212121212121212211221212111211111111111111111111", "positions_angstrom": [[7.228, 9.654, 15.534], [9.276, 6.598, 8.881], [2.006, 0.034, 11.26], [2.996, 5.014, 5.164], [6.851, 2.236, 11.277], [7.398, 8.279, 11.203], [0.241, 5.866, 12.39], [1.504, 6.907, 12.127], [1.563, 6.036, 6.895], [8.482, 6.132, 10.178], [2.262, 3.509, 15.45], [9.256, 2.443, 7.448], [2.486, 1.594, 8.888], [4.568, 1.25, 18.088], [8.118, 1.306, 7.337], [9.269, 2.625, 10.283], [3.924, 6.104, 11.67], [5.619, 5.34, 8.435], [3.53, 8.544, 11.885], [2.492, 1.425, 10.495], [8.105, 1.592, 13.529], [3.418, 9.474, 7.418], [5.173, 4.064, 12.527], [8.483, 7.932, 8.362], [3.946, 1.513, 11.215], [4.455, 5.193, 5.867], [5.246, 6.572, 5.504], [1.819, 4.564, 6.231], [8.594, 9.217, 14.756], [4.248, 5.209, 7.524], [3.113, 7.142, 12.622], [0.229, 3.373, 10.322], [1.677, 10.256, 16.444], [9.339, 6.752, 12.418], [0.328, 7.123, 8.827], [6.701, 6.028, 12.153], [7.665, 9.703, 11.881], [3.222, 3.375, 14.148], [0.644, 3.569, 8.735], [4.739, 2.2, 7.581], [10.146, 8.079, 6.453], [4.772, 8.794, 6.842], [7.97, 6.805, 11.546], [6.522, 4.073, 7.916], [7.016, 1.912, 6.303], [3.622, 9.763, 9.02], [6.17, 6.789, 7.962], [8.414, 0.183, 10.844], [5.922, 2.996, 6.825], [5.887, 7.631, 6.589], [7.963, 1.642, 10.239], [8.675, 8.676, 6.937], [3.432, 7.067, 14.141], [8.685, 10.321, 6.986], [1.39, 2.52, 11.032], [0.257, 4.085, 6.128], [2.465, 3.141, 6.752], [0.275, 5.261, 13.878], [2.119, 8.528, 7.271], [7.323, 1.287, 8.752], [10.026, 3.853, 7.581], [3.101, 0.407, 6.685], [5.366, 3.873, 5.565], [5.329, 5.344, 11.584], [0.922, 7.451, 7.334], [6.726, 1.576, 12.779], [5.543, 1.989, 13.853], [9.201, 5.213, 7.982], [4.832, 3.468, 13.974], [5.509, 5.121, 10.005], [3.167, 1.871, 7.433], [7.318, 8.254, 6.099], [9.685, 2.371, 22.307], [8.33, 9.375, 23.767], [3.08, 5.871, 23.777], [8.33, 5.871, 23.769], [9.698, 5.87, 22.3], [7.029, 4.119, 23.406], [9.698, 9.372, 22.298], [8.444, 4.585, 15.486], [3.488, 0.109, 13.761], [5.131, 5.79, 20.193], [1.783, 7.621, 23.407], [7.035, 7.622, 23.398], [2.009, 1.63, 18.997], [8.272, 0.635, 21.817], [5.88, 2.373, 23.835], [6.914, 4.303, 16.787], [7.143, 8.18, 17.054], [3.022, 4.114, 21.826], [3.548, 6.641, 18.036], [1.775, 0.623, 23.414], [10.189, 5.518, 17.398], [4.581, 9.389, 20.122], [9.776, 5.944, 20.122], [10.192, 0.218, 18.038], [4.926, 7.602, 19.198], [0.628, 2.371, 23.836], [5.551, 4.119, 22.022], [5.628, 0.643, 19.582], [9.811, 6.052, 15.469], [4.446, 5.872, 22.304], [0.302, 4.119, 22.024], [5.89, 5.876, 23.827], [6.252, 10.462, 12.369], [9.675, 2.492, 20.029], [3.034, 7.624, 21.823], [5.55, 0.625, 22.022], [4.434, 2.373, 22.313], [7.879, 4.426, 18.67], [3.443, 3.033, 18.671], [6.984, 7.649, 19.133], [5.891, 9.37, 23.828], [7.122, 10.459, 18.393], [5.561, 7.623, 22.01], [8.578, 7.616, 15.154], [7.028, 0.624, 23.406], [7.45, 2.246, 16.828], [4.445, 9.373, 22.306], [1.101, 1.498, 17.253], [3.071, 2.374, 23.795], [1.647, 6.262, 17.655], [8.272, 4.112, 21.818], [10.105, 4.209, 19.053], [0.638, 5.875, 23.831], [5.231, 8.571, 17.392], [3.079, 9.374, 23.778], [6.596, 6.317, 16.673], [0.302, 0.626, 22.023], [3.021, 0.635, 21.828], [6.293, 4.061, 19.926], [2.895, 2.674, 16.72], [1.777, 4.118, 23.413], [8.322, 2.373, 23.786], [9.917, 9.956, 15.291], [0.312, 7.622, 22.014], [9.978, 2.744, 17.484], [8.285, 7.624, 21.813], [8.535, 1.498, 18.519], [8.928, 7.718, 19.67], [2.158, 5.029, 15.999], [0.638, 9.369, 23.83], [4.633, 2.548, 20.249], [9.101, 8.252, 17.706], [1.332, 0.194, 14.181], [0.362, 9.02, 17.074], [1.437, 10.197, 20.037], [8.584, 9.379, 13.153], [0.792, 7.452, 16.064], [0.992, 2.459, 15.203], [1.696, 4.448, 18.792], [9.14, 2.5, 15.194], [9.765, 9.347, 20.261], [1.185, 8.175, 18.488], [2.139, 8.622, 10.098], [3.931, 10.375, 12.148], [0.172, 4.77, 11.181], [5.274, 3.998, 18.151], [4.41, 6.371, 15.906], [7.035, 2.127, 19.799], [5.422, 4.224, 15.269], [5.736, 0.699, 16.259]]}, "structure_after_r2SCAN": {"cell_angstrom": [10.5, 10.5, 29.0], "elements": "O Si O O O O Si O O O Si O O O Si O O Si O Si O Si O O O Si O Si Si O Si Si O O O O Si O O O O O Si O O O O O Si Si Si Si O O O O O O O O Si O O Si Si Si O O Si O Si O Hf O O O Hf Hf Hf O O O Hf Hf O O O Hf Hf O O Hf O O O O Hf O O Hf Hf Hf O O O O O O Hf O Hf O O O O O Hf O Hf Hf O Hf O Hf O O O O O O Hf O Hf O O O O O Hf Hf O O O O Ca Ti Ca O O O O Ca O O Ca Ti O O Ca O O Ca", "tags": "101011110110010110111010100010111101110000100001001010100100000101101100222222211122122112121111122112221122211121212121212121212211221212111211111111111111111111", "positions_angstrom": [[7.213, 9.619, 15.507], [9.276, 6.598, 8.881], [2.016, 0.058, 11.235], [2.996, 5.014, 5.164], [6.826, 2.259, 11.243], [7.377, 8.314, 11.13], [0.23, 5.911, 12.36], [1.51, 6.936, 12.101], [1.563, 6.036, 6.895], [8.437, 6.13, 10.144], [2.24, 3.476, 15.418], [9.256, 2.443, 7.448], [2.486, 1.594, 8.888], [4.539, 1.2, 18.064], [8.118, 1.306, 7.337], [9.252, 2.661, 10.274], [3.939, 6.143, 11.693], [5.619, 5.34, 8.435], [3.529, 8.578, 11.868], [2.482, 1.459, 10.5], [8.091, 1.6, 13.467], [3.418, 9.474, 7.418], [5.183, 4.096, 12.529], [8.483, 7.932, 8.362], [3.929, 1.565, 11.218], [4.455, 5.193, 5.867], [5.246, 6.572, 5.504], [1.819, 4.564, 6.231], [8.57, 9.172, 14.729], [4.248, 5.209, 7.524], [3.108, 7.182, 12.622], [0.214, 3.4, 10.321], [1.659, 10.214, 16.42], [9.359, 6.832, 12.324], [0.328, 7.123, 8.827], [6.708, 6.068, 12.139], [7.644, 9.721, 11.852], [3.2, 3.362, 14.109], [0.644, 3.569, 8.735], [4.739, 2.2, 7.581], [10.146, 8.079, 6.453], [4.772, 8.794, 6.842], [7.961, 6.85, 11.503], [6.522, 4.073, 7.916], [7.016, 1.912, 6.303], [3.622, 9.763, 9.02], [6.17, 6.789, 7.962], [8.423, 0.21, 10.838], [5.922, 2.996, 6.825], [5.887, 7.631, 6.589], [7.958, 1.664, 10.238], [8.675, 8.676, 6.937], [3.391, 7.14, 14.147], [8.685, 10.321, 6.986], [1.367, 2.538, 11.028], [0.257, 4.085, 6.128], [2.465, 3.141, 6.752], [0.228, 5.286, 13.831], [2.119, 8.528, 7.271], [7.323, 1.287, 8.752], [10.026, 3.853, 7.581], [3.101, 0.407, 6.685], [5.366, 3.873, 5.565], [5.335, 5.374, 11.591], [0.922, 7.451, 7.334], [6.703, 1.597, 12.747], [5.519, 1.994, 13.81], [9.201, 5.213, 7.982], [4.809, 3.472, 13.96], [5.485, 5.144, 10.004], [3.167, 1.871, 7.433], [7.318, 8.254, 6.099], [9.613, 2.298, 22.27], [8.258, 9.302, 23.731], [3.008, 5.797, 23.741], [8.258, 5.797, 23.732], [9.626, 5.796, 22.264], [6.957, 4.045, 23.37], [9.626, 9.299, 22.262], [8.436, 4.538, 15.474], [3.495, 0.129, 13.737], [5.106, 5.718, 20.155], [1.711, 7.547, 23.371], [6.963, 7.548, 23.362], [1.986, 1.59, 18.956], [8.2, 0.562, 21.78], [5.808, 2.3, 23.799], [6.894, 4.261, 16.783], [7.116, 8.153, 17.044], [2.95, 4.04, 21.79], [3.525, 6.563, 18.014], [1.704, 0.55, 23.378], [10.17, 5.458, 17.394], [4.545, 9.324, 20.078], [9.732, 5.875, 20.097], [10.179, 0.166, 18.01], [4.9, 7.535, 19.179], [0.556, 2.298, 23.8], [5.479, 4.045, 21.986], [5.582, 0.583, 19.559], [9.781, 6.012, 15.473], [4.374, 5.798, 22.268], [0.23, 4.045, 21.987], [5.818, 5.803, 23.79], [6.229, 10.486, 12.315], [9.637, 2.409, 19.992], [2.962, 7.55, 21.786], [5.478, 0.552, 21.986], [4.362, 2.299, 22.277], [7.86, 4.367, 18.652], [3.423, 2.998, 18.642], [6.944, 7.614, 19.106], [5.819, 9.296, 23.792], [7.071, 10.393, 18.345], [5.489, 7.549, 21.974], [8.562, 7.57, 15.101], [6.957, 0.55, 23.369], [7.426, 2.195, 16.785], [4.373, 9.299, 22.27], [1.076, 1.461, 17.225], [3.0, 2.301, 23.759], [1.622, 6.214, 17.642], [8.201, 4.039, 21.782], [10.083, 4.148, 19.044], [0.567, 5.801, 23.794], [5.185, 8.478, 17.339], [3.007, 9.301, 23.742], [6.608, 6.274, 16.658], [0.23, 0.552, 21.987], [2.949, 0.561, 21.791], [6.273, 3.989, 19.918], [2.878, 2.648, 16.686], [1.705, 4.045, 23.377], [8.25, 2.3, 23.75], [9.901, 9.902, 15.251], [0.24, 7.548, 21.977], [9.948, 2.685, 17.46], [8.213, 7.55, 21.777], [8.493, 1.438, 18.488], [8.887, 7.65, 19.645], [2.105, 4.997, 15.95], [0.566, 9.295, 23.793], [4.589, 2.483, 20.219], [9.083, 8.184, 17.682], [1.332, 0.129, 14.206], [0.347, 8.976, 17.071], [1.349, 10.194, 20.022], [8.533, 9.362, 13.127], [0.763, 7.409, 16.058], [0.978, 2.415, 15.168], [1.674, 4.398, 18.763], [9.115, 2.46, 15.176], [9.698, 9.288, 20.222], [1.169, 8.127, 18.474], [2.124, 8.645, 10.107], [3.946, 10.408, 12.132], [0.164, 4.813, 11.143], [5.266, 3.928, 18.126], [4.409, 6.403, 15.905], [6.996, 2.058, 19.754], [5.393, 4.213, 15.259], [5.721, 0.661, 16.263]]}, "run_times": ["melt and quench of 2 cells with the learned potential PET-MAD, 64 runs (162 atoms): 3,599 to 6,695 s each on 4 vCPUs (AMD EPYC, Intel Xeon).", "r²SCAN relaxation, 128 runs (162 atoms): 122 to 796 s each on 16 vCPUs (AMD EPYC, Intel Xeon).", "HSE06 single point, 4 runs (162 atoms): 448 to 781 s each on 16 vCPUs (AMD EPYC, Intel Xeon)."]}